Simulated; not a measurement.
{"formula": "Y4RhZn3", "space_group": "P4/mmm", "property": "electric field gradients and quadrupole couplings", "method": {"name": "r²SCAN", "program": "dft", "known_error": "In our tests on 74 crystals, 83 quadrupole couplings of various elements lay typically 10% from the measured ones, and within 25% four times in five, though small ones can be far off."}, "notes": ["The gradients are for atoms at rest. Vzz is the tensor's principal value of largest size. A coupling is the size of eQVzz/h, for the isotope's tabulated quadrupole moment Q (Stone, IAEA, INDC(NDS)-0833, 2021). A site's number counts its element's sites in the structure's order."], "caution": "Some of these results are doubtful; see the notes after them.", "structure": {"cell": {"a": 3.521, "c": 14.139}, "sites": [["Y", "2g", 0, 0, 0.1165], ["Y", "2g", 0, 0, 0.3725], ["Rh", "1c", 0.5, 0.5, 0], ["Zn", "1d", 0.5, 0.5, 0.5], ["Zn", "2h", 0.5, 0.5, 0.2471]], "relaxed_in": "r²SCAN", "starting_structure": "a calculated one from the Alexandria database"}, "values": {"sites": {"Y1": {"Vzz_1e21_V_per_m2": -0.19, "asymmetry": 0.0}, "Y2": {"Vzz_1e21_V_per_m2": 0.13, "asymmetry": 0.0}, "Rh": {"Vzz_1e21_V_per_m2": null}, "Zn1": {"Vzz_1e21_V_per_m2": -0.45, "asymmetry": 0.0, "Vzz_axis": "along c", "isotope": "67Zn", "quadrupole_coupling_size_MHz": 1.32, "highest_NQR_line_MHz": 0.397}, "Zn2": {"Vzz_1e21_V_per_m2": 0.7, "asymmetry": 0.0, "Vzz_axis": "along c", "isotope": "67Zn", "quadrupole_coupling_size_MHz": 2.08, "highest_NQR_line_MHz": 0.624}}}, "ground_state": {"method": "r²SCAN", "program": "dft", "energy_above_hull_meV_per_atom": 12, "magnetic_order": "none"}, "notes_on_the_results": {"notes": ["In 10²¹ V/m², Vzz comes out as −0.4 (asymmetry 0.00) at Rh. That isn't given as a value, since it changes much with the k-points.", "At Zn1, a coarser mesh of k-points changes the gradient by 10%.", "At Y1 and Y2, a coarser mesh of k-points may change the gradient by up to a quarter, or by 0.04 × 10²¹ V/m² where it is small."]}, "run_times": {"this_property": ["r²SCAN single point with electric field gradients (8 atoms, 2,312 k-points): 12 s on 16 vCPUs (AMD EPYC).", "r²SCAN single point with electric field gradients (8 atoms, 1,014 k-points): 19 s on 4 vCPUs (AMD EPYC).", "Together these used 4.5 vCPU-minutes."]}}